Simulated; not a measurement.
{"material": "amorphous Hf₀.₇P₀.₃O₂.₁₅ on GaN", "family": "amorphous insulators on GaN and silicon carbide", "design": {"channel": "GaN", "host": "Hf", "guest": "P", "share": 0.3, "nitrogen": 0}, "what": "one cell of amorphous Hf₀.₇P₀.₃O₂.₁₅", "formula": "Hf23O71P10", "method": "Quenched from the melt with the learned potential PET-MAD, which also gave the vibrations, and relaxed with its cell in r²SCAN (our DFT code). The gap with vibrations is from one snapshot, so its difference from the gap at rest is noisy. A gap is at Γ. It passes over one filled level for every 20 anions, and up to as many empty ones that are spread over fewer than ten atoms. The optical permittivity is from r²SCAN in VASP.", "check_against_measurements": {"summary": "Barriers for holes were compared with 18 photoemission values from three groups, mostly of simple oxides on GaN. A change of insulator within one group's values was 0.63 eV off, against 1.03 eV for predicting no change, but among the metal oxides alone it was hardly better than predicting no change. Barriers for electrons failed the same check (1.6 eV off, no better than no change), and oxynitrides, the interface's own dipole and the other properties are unchecked.", "properties": {"barrier for holes": {"bar": "missed, with an error in a change of 0.63 eV, where 0.5 was allowed and predicting no change gives 1.03", "least_change_taken_as_resolved": "0.65 eV"}}, "failed": {"barrier for electrons": "an error in a change of 1.63 eV, against a bar of 0.50 and 1.60 for predicting no change"}}, "known_limit": "Against 12 measured cases on GaN and SiC, ten of this method's conduction edges were within about 0.8 eV, as often high as low. MgO's was about 3 eV too low, and that of an oxide of Al and Ti 1.5 eV too high. So a change in the barrier for electrons between insulators was no better than predicting none.", "caveats": ["By our own rule, a cell is partly crystallised if its cations' strongest Bragg peak is over half a perfect crystal's. Glassy ones have 0.15 to 0.4 of it, and some lie between.", "The hybrid's gaps of these glasses can miss those of real films by about 2 eV either way. Silica's is 9.9 eV against a measured 8.9 (Afanas'ev and Stesmans, 2000), and MgO's barriers on GaN are 2.3 eV for holes and 0.1 for electrons, against a measured 1.2 and 2.8 (Supardan and colleagues, 2019)."], "quench_ps": 14.7, "partly_crystallised": false, "density_g_cm3": 6.398, "optical_permittivity_zz": 3.281, "gap_ev": {"r2scan": 5.136, "hse06": 6.266, "dielectric_dependent_pbe0": 7.58, "dielectric_dependent_pbe0_with_vibrations": 7.374}, "cations": {"Hf": {"anions_around": 5.957, "median_bond_angstrom": 2.083}, "P": {"anions_around": 4.0, "median_bond_angstrom": 1.532}}, "largest_force_left_ev_angstrom": 0.018, "structure_from_learned_potential": {"lattice_angstrom": [[11.276, 0.0, 0.0], [0.0, 11.276, 0.0], [0.0, 0.0, 11.276]], "sites_fractional": [["O", 0.8906, 0.639, 0.097], ["Hf", 0.5592, 0.4008, 0.1199], ["Hf", 0.26, 0.3005, 0.3701], ["Hf", 0.8441, 0.8183, 0.0657], ["O", 0.441, 0.9291, 0.727], ["O", 0.7409, 0.5939, 0.4636], ["O", 0.3418, 0.8508, 0.5034], ["Hf", 0.5425, 0.9388, 0.2949], ["Hf", 0.111, 0.6001, 0.4707], ["P", 0.4097, 0.0367, 0.8019], ["O", 0.4997, 0.0387, 0.4368], ["O", 0.6068, 0.2284, 0.1488], ["Hf", 0.7995, 0.3773, 0.8983], ["P", 0.1774, 0.3341, 0.0995], ["O", 0.8049, 0.2229, 0.9742], ["O", 0.6359, 0.7753, 0.6938], ["O", 0.092, 0.6176, 0.0059], ["O", 0.4516, 0.1916, 0.5845], ["Hf", 0.3681, 0.4546, 0.9084], ["O", 0.0377, 0.9524, 0.5891], ["P", 0.5068, 0.1734, 0.4628], ["Hf", 0.7949, 0.1976, 0.5609], ["O", 0.0841, 0.7381, 0.6173], ["O", 0.5778, 0.4985, 0.6363], ["O", 0.4339, 0.2343, 0.3635], ["O", 0.7938, 0.3906, 0.5502], ["O", 0.0793, 0.4057, 0.16], ["O", 0.6994, 0.0202, 0.2695], ["O", 0.2233, 0.5723, 0.5978], ["Hf", 0.7684, 0.7445, 0.8012], ["O", 0.1855, 0.9905, 0.1178], ["O", 0.257, 0.5754, 0.8425], ["P", 0.9545, 0.5926, 0.9884], ["O", 0.8187, 0.8942, 0.8897], ["O", 0.304, 0.1017, 0.7484], ["O", 0.9239, 0.3233, 0.7745], ["O", 0.116, 0.1947, 0.3056], ["Hf", 0.3346, 0.9053, 0.0932], ["O", 0.7602, 0.1303, 0.722], ["O", 0.9297, 0.2289, 0.4314], ["O", 0.2015, 0.1965, 0.511], ["O", 0.4601, 0.3064, 0.9893], ["P", 0.8331, 0.4942, 0.4751], ["O", 0.7972, 0.8078, 0.2328], ["O", 0.171, 0.7947, 0.8856], ["O", 0.922, 0.6677, 0.8804], ["Hf", 0.5113, 0.1338, 0.0096], ["O", 0.816, 0.0346, 0.4984], ["O", 0.6918, 0.4442, 0.0269], ["Hf", 0.5004, 0.8125, 0.5942], ["O", 0.99, 0.1217, 0.8417], ["O", 0.3754, 0.0105, 0.9365], ["P", 0.6202, 0.4905, 0.7641], ["O", 0.5146, 0.12, 0.8244], ["O", 0.636, 0.214, 0.4662], ["O", 0.3502, 0.8714, 0.2853], ["O", 0.5894, 0.5399, 0.2333], ["O", 0.3374, 0.3887, 0.5072], ["O", 0.615, 0.8335, 0.4352], ["Hf", 0.0532, 0.0942, 0.4663], ["O", 0.8901, 0.0106, 0.0844], ["O", 0.1847, 0.9672, 0.399], ["O", 0.8605, 0.4563, 0.3454], ["O", 0.283, 0.326, 0.1901], ["O", 0.2296, 0.7538, 0.0993], ["Hf", 0.6114, 0.6598, 0.3603], ["Hf", 0.9825, 0.3363, 0.2991], ["Hf", 0.7607, 0.1347, 0.1398], ["P", 0.2625, 0.8587, 0.3939], ["O", 0.4427, 0.53, 0.0562], ["O", 0.6992, 0.7305, 0.9806], ["Hf", 0.4045, 0.5245, 0.5958], ["O", 0.4802, 0.6414, 0.4737], ["O", 0.6687, 0.0536, 0.9987], ["Hf", 0.2293, 0.7007, 0.7385], ["O", 0.9826, 0.1746, 0.6274], ["Hf", 0.8148, 0.0701, 0.8721], ["O", 0.5271, 0.545, 0.8471], ["O", 0.1282, 0.2127, 0.0654], ["O", 0.4663, 0.0205, 0.15], ["Hf", 0.5498, 0.6778, 0.063], ["O", 0.9417, 0.462, 0.9683], ["O", 0.4399, 0.7893, 0.0044], ["Hf", 0.8315, 0.918, 0.3693], ["O", 0.7405, 0.5552, 0.7864], ["O", 0.9726, 0.0069, 0.316], ["O", 0.3956, 0.6952, 0.6828], ["O", 0.9052, 0.2224, 0.1894], ["O", 0.1304, 0.4391, 0.3892], ["O", 0.9485, 0.5498, 0.5247], ["P", 0.1312, 0.7529, 0.0099], ["O", 0.2217, 0.393, 0.9876], ["O", 0.3726, 0.3959, 0.7346], ["O", 0.9359, 0.7976, 0.4643], ["Hf", 0.0473, 0.0809, 0.1612], ["P", 0.0129, 0.223, 0.7524], ["Hf", 0.2966, 0.2548, 0.6543], ["O", 0.65, 0.3614, 0.7947], ["O", 0.1915, 0.7395, 0.3831], ["O", 0.5578, 0.7713, 0.2182], ["O", 0.1392, 0.2708, 0.7487], ["O", 0.0244, 0.8251, 0.0485], ["O", 0.8853, 0.8108, 0.6791], ["P", 0.9828, 0.8298, 0.5897]]}, "structure_after_r2scan": {"lattice_angstrom": [[11.544, -0.208, 0.036], [-0.208, 11.001, 0.28], [0.036, 0.28, 11.355]], "sites_fractional": [["O", 0.9241, 0.6408, 0.1104], ["Hf", 0.5705, 0.4025, 0.1058], ["Hf", 0.2588, 0.2956, 0.3771], ["Hf", 0.8578, 0.8158, 0.0585], ["O", 0.3883, 0.9015, 0.7572], ["O", 0.7469, 0.5921, 0.452], ["O", 0.3145, 0.844, 0.532], ["Hf", 0.5427, 0.9374, 0.3066], ["Hf", 0.1146, 0.5917, 0.4793], ["P", 0.3816, 0.02, 0.826], ["O", 0.5025, 0.0153, 0.4696], ["O", 0.6175, 0.2275, 0.1433], ["Hf", 0.806, 0.3894, 0.8887], ["P", 0.1905, 0.3448, 0.1046], ["O", 0.8067, 0.2303, 0.9684], ["O", 0.6356, 0.831, 0.7123], ["O", 0.0911, 0.6284, 0.9649], ["O", 0.4386, 0.1712, 0.6019], ["Hf", 0.377, 0.4708, 0.8985], ["O", 0.0268, 0.9503, 0.5961], ["P", 0.4967, 0.1584, 0.4836], ["Hf", 0.7897, 0.1881, 0.5522], ["O", 0.0861, 0.7339, 0.615], ["O", 0.5814, 0.4885, 0.6173], ["O", 0.4226, 0.2082, 0.3809], ["O", 0.7911, 0.3822, 0.5373], ["O", 0.0939, 0.4149, 0.1602], ["O", 0.6991, 0.0145, 0.2731], ["O", 0.237, 0.5828, 0.5962], ["Hf", 0.7597, 0.7531, 0.8035], ["O", 0.1776, 0.9822, 0.1515], ["O", 0.2996, 0.6122, 0.8251], ["P", 0.9595, 0.593, 0.9931], ["O", 0.8266, 0.8991, 0.8848], ["O", 0.2876, 0.0963, 0.7706], ["O", 0.9253, 0.338, 0.7652], ["O", 0.1137, 0.1978, 0.3092], ["Hf", 0.3248, 0.904, 0.1198], ["O", 0.7544, 0.1274, 0.7169], ["O", 0.9262, 0.2248, 0.4246], ["O", 0.1946, 0.1859, 0.5186], ["O", 0.4686, 0.3037, 0.9872], ["P", 0.8376, 0.4939, 0.4668], ["O", 0.8096, 0.8099, 0.2248], ["O", 0.166, 0.8104, 0.8384], ["O", 0.8932, 0.6663, 0.8998], ["Hf", 0.5142, 0.1278, 0.0137], ["O", 0.8048, 0.0232, 0.4929], ["O", 0.7004, 0.4524, 0.0119], ["Hf", 0.5102, 0.8534, 0.6041], ["O", 0.9805, 0.13, 0.8399], ["O", 0.3508, 0.0096, 0.9617], ["P", 0.6263, 0.4856, 0.7433], ["O", 0.5004, 0.0856, 0.8333], ["O", 0.6218, 0.2072, 0.48], ["O", 0.3498, 0.8724, 0.3116], ["O", 0.5999, 0.5428, 0.2206], ["O", 0.3281, 0.3748, 0.5175], ["O", 0.5921, 0.8099, 0.4526], ["Hf", 0.0476, 0.0945, 0.4702], ["O", 0.8934, 0.0122, 0.0842], ["O", 0.1791, 0.9681, 0.4088], ["O", 0.873, 0.4625, 0.3401], ["O", 0.2894, 0.3336, 0.1979], ["O", 0.2285, 0.768, 0.0503], ["Hf", 0.5998, 0.6394, 0.367], ["Hf", 0.9875, 0.3406, 0.2948], ["Hf", 0.7661, 0.1342, 0.1355], ["P", 0.2531, 0.8592, 0.4116], ["O", 0.4631, 0.5383, 0.0407], ["O", 0.6995, 0.7392, 0.9887], ["Hf", 0.4076, 0.5191, 0.5917], ["O", 0.4559, 0.5753, 0.4297], ["O", 0.6697, 0.053, 0.9995], ["Hf", 0.2613, 0.7348, 0.7067], ["O", 0.9718, 0.1811, 0.6242], ["Hf", 0.8088, 0.0758, 0.8695], ["O", 0.5344, 0.5374, 0.8216], ["O", 0.1414, 0.2196, 0.0716], ["O", 0.4657, 0.0236, 0.1643], ["Hf", 0.5588, 0.6892, 0.0823], ["O", 0.9457, 0.4588, 0.9782], ["O", 0.4482, 0.8053, 0.0437], ["Hf", 0.8358, 0.9091, 0.3656], ["O", 0.7391, 0.5653, 0.7601], ["O", 0.9725, 0.0076, 0.3192], ["O", 0.4329, 0.697, 0.647], ["O", 0.908, 0.2273, 0.1854], ["O", 0.1318, 0.4341, 0.3954], ["O", 0.9483, 0.5459, 0.5247], ["P", 0.1305, 0.7695, 0.9637], ["O", 0.2374, 0.4106, 0.9929], ["O", 0.3664, 0.3887, 0.7393], ["O", 0.9344, 0.7944, 0.469], ["Hf", 0.0476, 0.0848, 0.1636], ["P", 0.0044, 0.2322, 0.7448], ["Hf", 0.2865, 0.2487, 0.6615], ["O", 0.6616, 0.358, 0.7844], ["O", 0.1843, 0.7385, 0.3862], ["O", 0.5661, 0.7744, 0.2398], ["O", 0.1305, 0.2781, 0.7389], ["O", 0.0305, 0.8417, 0.0056], ["O", 0.8857, 0.7871, 0.6816], ["P", 0.9819, 0.819, 0.5931]]}, "run_times": ["r²SCAN and HSE06 on the channel's crystal in our DFT code (4 atoms): 11 s on 16 vCPUs (Intel Xeon).", "melt, quench and vibrations of the glass with PET-MAD, 6 runs (104 atoms): 1,582 to 1,997 s each on 4 vCPUs (AMD EPYC).", "r²SCAN relaxation of the glass in our DFT code, 6 runs (104 atoms): 281 to 667 s each on 16 vCPUs (AMD EPYC, Intel Xeon).", "levels of the glass in our DFT code, once with HSE06 and twice with dielectric-dependent PBE0, 6 runs (104 atoms): 395 to 1,050 s each on 16 vCPUs (AMD EPYC, Intel Xeon).", "melt and quench of the insulator on the channel with PET-MAD, 10 runs (284 atoms): 604 to 2,083 s each on 16 vCPUs (AMD EPYC, Intel Xeon).", "r²SCAN relaxation of the stack in our DFT code, 10 runs (374 atoms): 382 to 933 s each on 16 vCPUs (AMD EPYC, Intel Xeon)."]}